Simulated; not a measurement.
{"formula": "Ag3ZnF8", "space_group": "Cm", "property": "electric field gradients and quadrupole couplings", "method": {"name": "r²SCAN", "program": "dft", "known_error": "In our tests on 74 crystals, none a known magnet or with a U, 83 quadrupole couplings lay typically 10% from the measured ones, but small ones can be far off, and in four salts with nearly degenerate d orbitals Fe's Mössbauer splittings were mostly 1.6 to 3 times too large."}, "notes": ["The gradients are for atoms at rest. Vzz is the tensor's principal value of largest size. A coupling is the size of eQVzz/h, for the isotope's tabulated quadrupole moment Q (Stone, IAEA, INDC(NDS)-0833, 2021). A site's number counts its element's sites in the structure's order.", "The gradients are those of the magnetic state, whose order, uneven filling of the orbitals or slight distortion can give a site a gradient or an asymmetry that the structure's symmetry forbids. Where it makes a site's atoms differ, the largest is given. An NQR line leaves out the hyperfine field of that order, which would split it.", "The remaining notes are on the crystal's structure and ground state.", "r²SCAN can choose the wrong magnetic order, or give one to a crystal that really has none."], "caution": "Some of these results are doubtful; see the notes after them.", "values": {"sites": {"Ag1": {"Vzz_1e21_V_per_m2": -18.2, "asymmetry": 0.17}, "Ag2": {"Vzz_1e21_V_per_m2": 11.8, "asymmetry": 0.52}, "Ag3": {"Vzz_1e21_V_per_m2": -15.9, "asymmetry": 0.37}, "Zn": {"Vzz_1e21_V_per_m2": 3.56, "asymmetry": 0.97, "Vzz_axis": "along b (towards a neighbouring F)", "isotope": "67Zn", "quadrupole_coupling_size_MHz": 10.5, "highest_NQR_line_MHz": 2.79}, "F1": {"Vzz_1e21_V_per_m2": 23.4, "asymmetry": 0.03}, "F2": {"Vzz_1e21_V_per_m2": 13.4, "asymmetry": 0.57}, "F3": {"Vzz_1e21_V_per_m2": -9.86, "asymmetry": 0.64}, "F4": {"Vzz_1e21_V_per_m2": 16.6, "asymmetry": 0.12}, "F5": {"Vzz_1e21_V_per_m2": 14.4, "asymmetry": 0.35}, "F6": {"Vzz_1e21_V_per_m2": -10.5, "asymmetry": 0.22}, "F7": {"Vzz_1e21_V_per_m2": 19.5, "asymmetry": 0.25}, "F8": {"Vzz_1e21_V_per_m2": -8.7, "asymmetry": 0.04}}}, "structure": {"cell": {"a": 14.073, "b": 4.165, "c": 7.075, "beta": 108.55}, "sites": [["Ag", "2a", 0, 0, 0], ["Ag", "2a", 0.1055, 0, 0.6001], ["Ag", "2a", 0.3161, 0, 0.0484], ["Zn", "2a", 0.4061, 0, 0.6266], ["F", "2a", 0.0684, 0, 0.3017], ["F", "2a", 0.141, 0, 0.8987], ["F", "2a", 0.2915, 0, 0.7294], ["F", "2a", 0.3327, 0, 0.3495], ["F", "2a", 0.4874, 0, 0.9628], ["F", "2a", 0.5428, 0, 0.5944], ["F", "2a", 0.8284, 0, 0.0483], ["F", "2a", 0.9277, 0, 0.6814]], "relaxed_in": "r²SCAN", "starting_structure": "a calculated one from the Alexandria database"}, "ground_state": {"method": "r²SCAN", "program": "dft", "energy_above_hull_meV_per_atom": 94, "magnetic_order": "antiferromagnetic"}, "notes_on_the_results": {"notes": ["Where the asymmetry is near 1, Vzz's sign and axis say little.", "The remaining notes are on the crystal's structure and ground state.", "Without a U, the gap in r²SCAN of a compound with moments on an open d shell can be several times too narrow."]}, "run_times": {"this_property": ["r²SCAN single point with electric field gradients (24 atoms, 100 k-points, spin-polarised): 67 s on 16 vCPUs (AMD EPYC)."]}}